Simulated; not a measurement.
{"formula": "SrYAgSe2S", "space_group": "Cmcm", "property": "band gap under pressure", "method": {"name": "r²SCAN, from cells of slightly less and more volume with the shape and atoms relaxed, at 0 K", "program": "dft", "known_error": "In our tests of r²SCAN on nine mostly stiff crystals without moments, the gap's dE/d ln V was on average 1.0 eV from the measured one and its dE/dP 7 meV per GPa, though a soft crystal's error per GPa can be many times that."}, "notes": ["The remaining notes are on the crystal's structure and ground state.", "r²SCAN puts Cu's and Ag's filled d levels too high, so such a compound's gap is typically 0.6 to 1.1 eV too narrow, and can close."], "caution": "Some of these results are doubtful; see the notes after them.", "values": {"gap_slope_with_pressure_meV_per_GPa": -39.5, "gap_slope_with_log_volume_eV": 2.1, "least_direct_gap_slope_with_log_volume_eV": 0.72, "hydrostatic_bulk_modulus_GPa": 53.2}, "structure": {"cell": {"a": 4.161, "b": 13.646, "c": 10.41}, "sites": [["Ag", "4c", 0, 0.4753, 0.25], ["Sr", "4c", 0, 0.7426, 0.25], ["Y", "4a", 0, 0, 0], ["Se", "8f", 0, 0.3572, 0.0538], ["S", "4c", 0, 0.0826, 0.25]], "relaxed_in": "r²SCAN", "starting_structure": "a calculated one from the Open Quantum Materials Database"}, "ground_state": {"method": "r²SCAN", "program": "dft", "energy_above_hull_meV_per_atom": 19, "band_gap_eV": 1.84, "magnetic_order": "none"}, "notes_on_the_results": {"notes": ["With 2% less and more volume (steps of 0.02 in ln V), and the shape and atoms relaxed, the pressure changes by +1.11 and −1.01 GPa, which is a bulk modulus of 53.2 GPa. Each 1% of volume changes a by 0.28%, b by 0.39% and c by 0.33%.", "The r²SCAN gap changes by −43 meV when squeezed and by +42 meV when stretched, so dE/d ln V is 2.10 eV and dE/dP is −39.5 meV per GPa.", "The least direct gap changes by −15 meV when squeezed and by +14 meV when stretched, so its dE/d ln V is 0.72 eV and its dE/dP is −13.5 meV per GPa.", "A slope of under 1 eV in the volume is within the method's error, so even its sign is unsure."]}, "run_times": {"this_property": ["r²SCAN relaxation in a fixed cell, 6 runs (12 atoms, 144 k-points): from 13 s (3 steps) to 20 s (5 steps) on 16 vCPUs (AMD EPYC), summing to 99 s.", "r²SCAN single point with band energies, 3 runs (12 atoms, 48 k-points, bands at 31 k-points): 19 to 21 s each on 4 vCPUs (AMD EPYC), summing to 60 s.", "Together these used 30 vCPU-minutes."]}}